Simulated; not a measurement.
{"formula": "ThFeAsN", "space_group": "P4/nmm", "property": "altermagnetism and spin splitting", "method": {"name": "r²SCAN", "program": "dft", "known_error": "Its classing of a given order agreed with a second analysis for all 137 antiferromagnets in our tests, so it is as sure as the calculated order and structure."}, "notes": ["In the calculated order, spins are opposed in half of the Fe–Fe pairs at 2.87 Å and in all at 4.06 Å. The real crystal's pattern can be another.", "The values leave out spin–orbit coupling.", "The remaining notes are on the crystal's structure and ground state.", "In square sheets of Fe in tetrahedra, r²SCAN gives moments that are too large, and often a gap. Real crystals with such sheets are mostly metals, with smaller moments or, as in FeSe and LiFeAs, no magnetic order.", "r²SCAN can choose the wrong magnetic order, or give one to a crystal that really has none."], "caution": "The crystal's structure or ground state is in some doubt; see the notes after the results.", "values": {"is_altermagnet": false, "largest_spin_moment_within_a_sphere_μB": 2.89}, "structure": {"origin_choice": 2, "cell": {"a": 4.059, "c": 8.803}, "sites": [["Th", "2c", 0.25, 0.25, 0.3683], ["Fe", "2a", 0.75, 0.25, 0], ["As", "2c", 0.25, 0.25, 0.8445], ["N", "2b", 0.75, 0.25, 0.5]], "relaxed_in": "r²SCAN", "starting_structure": "a calculated one from the Open Quantum Materials Database"}, "ground_state": {"method": "r²SCAN", "program": "dft", "energy_above_hull_meV_per_atom": 0, "magnetic_order": "antiferromagnetic"}, "notes_on_the_results": {"notes": ["It isn't an altermagnet, since a translation takes one spin's atoms to the other's, which makes the two spins' bands the same at every k-point. None of the orders that were searched is one.", "The remaining notes are on the crystal's structure and ground state.", "In its magnetic order, a distortion strains the crystal by up to 0.8%, which is averaged out in the structure that is given."]}}